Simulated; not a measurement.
{"material": "amorphous SiO₂/largely crystalline HfO₂ with an oxide layer of 50% B and 50% In", "family": "dipole layers between amorphous silica and largely crystalline hafnia", "design": {"dopant": "B", "codopant": "In", "share": 50}, "added_cations_1e14_per_cm2": {"B": 3.63, "In": 3.63}, "method": "Learned potentials made this structure. NEP89 quenched the two films, and PET-MAD relaxed them, and then, with every mass set to 25 u, melted the middle of the stack at 5000 K, held it at 3200 K for 4.5 ps, cooled it to 1400 K in 9 ps and then to 100 K, and relaxed it. r²SCAN at 500 eV (PAW, Γ point, dipole correction) then relaxed it for up to 12 steps, towards 0.12 eV/Å. Atoms tagged 0 stayed where the potentials put them, and those tagged 2 moved as one body. The undoped stacks' and crystalline oxides' values were calculated beforehand in the DFT code, with the same PAW files. A threshold shift is the vacuum step of a blank, which is the same stack with a layer of HfO₂, less this stack's.", "check_against_measurements": "This method missed its check: for six elements, differences between mean shifts were 0.32 V off, where 0.25 was allowed and predicting no change gives 0.44. That supports a large change's direction, and not its size. The other quantities are unchecked. No measured shift was compared for B. No measured shift was compared for In.", "limits": "There is no silicon channel, gate metal or fixed charge, and the layer was put at the interface by hand. The potentials have no explicit long-range electrostatics. PET-MAD's energies favour large dipoles more than r²SCAN's do, so it probably exaggerates differences between layers. The slab's free faces can set its gap. The melt's height is fixed by an assumed volume for each oxide, which the added thickness mostly repeats.", "note": "This is one small glass. Its step scatters from glass to glass by 0.6 to 1.2 V, depending on the layer, so only the mean of many is a prediction. A state's shares are as the DFT code divides it among the atoms, and another division would give other shares.", "zero_of_the_shifts": "The blank only adds HfO₂ to HfO₂, which should shift nothing, yet its vacuum step lies 0.26 ± 0.05 V from that of the stack with no layer, for an unknown cause. So the zero of these shifts is unsure by about that much, and those from the blank were mostly more negative than the measured ones. This layer's mean shift is negative from the blank and positive from the stack with no layer, so the calculation doesn't show which way it moves a threshold.", "threshold_shift_of_all_cells_V": {"mean": -0.071, "standard_error": 0.074, "cells": 126, "mean_from_the_stack_with_no_layer": 0.189}, "r2SCAN": {"vacuum_step_hafnia_less_silica_eV": -1.439, "slab_gap_eV": 3.493, "highest_filled_state_shares": {"Si": 0.0, "O": 0.96, "Hf": 0.03, "In": 0.01, "B": 0.0}, "lowest_empty_state_shares": {"Si": 0.04, "O": 0.55, "Hf": 0.06, "In": 0.34, "B": 0.01}, "threshold_shift_V": -0.963, "largest_force_left_eV_per_angstrom": 0.039, "dopants": {"B": {"effective_coordination_number": 3.16, "oxygen_bond_angstrom": 1.397, "share_of_its_oxygens_on_Si": 0.15, "share_of_its_oxygens_on_Hf": 0.85}, "In": {"effective_coordination_number": 4.37, "oxygen_bond_angstrom": 2.106, "share_of_its_oxygens_on_Si": 0.47, "share_of_its_oxygens_on_Hf": 0.65}}, "Si_O_Si_bridges": 42, "oxygens_on_one_Si": 12, "O_O_bonds": 0}, "structure_from_the_learned_potentials": {"cell_angstrom": [10.5, 10.5, 29.0], "elements": "Si O O O O O Si Si Si O O Si O O O O Si O Si O O Si Si O O O Si O O Si O O Si Si O Si O Si O O Si Si Si O O O O O Si O O O O O O O O O Si O O O Si O Si O Si O O O Si O Hf Hf Hf O O O O O O O O O O O O Hf Hf Hf O O Hf Hf Hf O Hf Hf O Hf Hf O O O O O Hf O O O Hf Hf O Hf O O O Hf O Hf O O O O O O O O Hf O O O O O O Hf Hf Hf O Hf O O O O In O O B O In B B O In O O O O B O In O O O", "tags": "11100010111010010101100000010100011110001100100101010010101101101001010122221122211221111112112221212121112211112111221221111222221221212221112211111111111111111111", "positions_angstrom": [[9.684, 5.395, 11.435], [8.966, 5.426, 9.974], [4.103, 10.332, 9.709], [1.648, 9.165, 5.701], [3.771, 7.743, 5.324], [7.476, 1.032, 5.964], [2.778, 2.323, 12.307], [8.667, 5.42, 8.378], [6.962, 3.78, 15.715], [9.652, 3.853, 11.911], [5.723, 4.05, 11.137], [5.131, 8.196, 6.111], [9.394, 1.979, 14.532], [7.151, 5.95, 8.258], [3.136, 3.356, 7.267], [5.836, 6.714, 11.228], [9.757, 3.975, 6.355], [7.967, 3.039, 16.746], [4.71, 3.02, 7.239], [3.859, 2.288, 11.149], [1.933, 4.217, 9.523], [0.182, 9.459, 6.318], [2.316, 7.725, 6.02], [6.136, 0.165, 7.987], [9.752, 8.157, 5.98], [8.655, 4.036, 7.544], [6.038, 0.501, 6.427], [1.93, 9.504, 11.054], [9.465, 2.635, 5.55], [2.052, 4.88, 11.003], [4.958, 1.707, 6.301], [1.26, 6.576, 5.601], [10.224, 6.617, 6.165], [3.432, 9.189, 10.65], [4.945, 5.474, 13.417], [5.265, 2.67, 10.396], [7.723, 4.909, 14.836], [5.891, 5.716, 7.269], [1.317, 1.88, 8.568], [0.708, 3.971, 7.072], [5.736, 10.5, 9.538], [5.035, 5.413, 11.81], [0.189, 0.71, 8.727], [9.818, 6.382, 7.737], [6.797, 8.635, 12.751], [0.458, 9.828, 7.893], [9.933, 0.17, 5.602], [6.162, 1.301, 10.466], [9.016, 1.282, 6.318], [2.012, 3.778, 12.277], [6.062, 6.858, 6.095], [10.368, 0.423, 10.254], [9.345, 1.273, 7.939], [4.539, 5.926, 8.16], [3.465, 7.753, 9.921], [2.402, 7.455, 7.63], [9.1, 6.34, 12.633], [9.585, 5.311, 5.427], [0.788, 0.03, 11.51], [3.526, 5.476, 11.181], [4.741, 8.423, 7.681], [4.41, 8.932, 11.921], [6.622, 8.995, 14.309], [5.104, 2.772, 8.783], [5.876, 8.308, 11.491], [5.697, 9.625, 5.604], [1.774, 3.389, 8.137], [0.786, 5.837, 11.238], [5.662, 4.224, 6.669], [6.035, 2.757, 14.904], [3.788, 7.325, 8.437], [6.386, 9.145, 10.189], [4.396, 4.478, 23.237], [7.896, 9.73, 23.255], [6.145, 1.813, 22.14], [7.896, 0.698, 21.862], [2.553, 10.123, 19.753], [6.976, 6.001, 18.481], [6.147, 8.436, 23.624], [4.397, 3.225, 21.652], [7.899, 8.48, 21.669], [9.637, 8.427, 14.948], [0.113, 4.069, 16.722], [6.143, 5.625, 23.669], [6.142, 0.379, 23.676], [2.319, 4.636, 19.086], [10.323, 0.101, 16.153], [8.912, 6.116, 18.633], [2.898, 6.471, 17.998], [8.995, 6.476, 14.633], [4.459, 7.334, 16.806], [4.396, 0.697, 21.855], [9.496, 10.435, 14.327], [0.79, 3.348, 19.5], [4.395, 9.732, 23.252], [0.895, 0.699, 21.855], [0.895, 4.479, 23.242], [9.918, 2.196, 16.53], [4.398, 8.477, 21.668], [9.862, 8.728, 16.983], [7.894, 4.478, 23.24], [10.242, 10.02, 18.902], [2.645, 0.382, 23.673], [4.614, 5.427, 18.584], [4.229, 10.027, 17.98], [2.608, 7.27, 19.909], [2.647, 7.068, 22.149], [9.642, 3.186, 23.615], [5.927, 4.725, 16.659], [8.868, 1.237, 18.103], [4.119, 3.627, 19.496], [1.118, 8.663, 19.652], [9.648, 8.438, 23.625], [5.986, 8.877, 17.381], [9.984, 1.679, 20.062], [6.409, 0.385, 17.054], [7.896, 5.953, 21.857], [9.645, 1.816, 22.144], [4.17, 2.402, 17.951], [9.647, 7.069, 22.15], [2.647, 5.626, 23.67], [10.356, 9.963, 12.646], [7.999, 8.69, 17.537], [9.857, 7.347, 19.885], [2.646, 2.172, 19.999], [2.647, 3.186, 23.607], [0.891, 3.226, 21.658], [9.647, 0.381, 23.676], [2.646, 1.815, 22.138], [7.895, 3.226, 21.655], [3.094, 1.102, 15.937], [9.645, 5.626, 23.67], [0.897, 5.951, 21.856], [6.988, 7.57, 15.078], [0.896, 8.476, 21.668], [2.795, 1.027, 18.109], [0.896, 9.733, 23.251], [6.146, 7.068, 22.148], [6.144, 3.184, 23.609], [4.651, 9.922, 19.978], [5.838, 1.132, 20.006], [5.855, 8.554, 19.325], [4.397, 5.951, 21.851], [2.646, 8.438, 23.622], [5.208, 1.013, 15.498], [5.24, 9.445, 15.019], [9.718, 4.476, 19.291], [0.783, 5.026, 16.03], [0.245, 5.295, 14.723], [0.113, 3.441, 13.596], [9.718, 0.773, 19.071], [5.987, 5.042, 18.212], [6.161, 3.788, 18.98], [5.311, 6.224, 15.255], [9.49, 6.616, 16.783], [1.245, 8.03, 17.741], [1.334, 2.413, 14.997], [7.575, 10.271, 14.511], [2.548, 1.85, 14.933], [3.366, 1.982, 13.788], [6.889, 1.919, 18.364], [0.996, 1.973, 17.931], [1.919, 5.631, 16.463], [1.515, 1.358, 12.085]]}, "structure_after_r2SCAN": {"cell_angstrom": [10.5, 10.5, 29.0], "elements": "Si O O O O O Si Si Si O O Si O O O O Si O Si O O Si Si O O O Si O O Si O O Si Si O Si O Si O O Si Si Si O O O O O Si O O O O O O O O O Si O O O Si O Si O Si O O O Si O Hf Hf Hf O O O O O O O O O O O O Hf Hf Hf O O Hf Hf Hf O Hf Hf O Hf Hf O O O O O Hf O O O Hf Hf O Hf O O O Hf O Hf O O O O O O O O Hf O O O O O O Hf Hf Hf O Hf O O O O In O O B O In B B O In O O O O B O In O O O", "tags": "11100010111010010101100000010100011110001100100101010010101101101001010122221122211221111112112221212121112211112111221221111222221221212221112211111111111111111111", "positions_angstrom": [[9.762, 5.245, 11.406], [9.018, 5.359, 9.96], [4.188, 10.234, 9.73], [1.648, 9.165, 5.701], [3.771, 7.743, 5.324], [7.476, 1.032, 5.964], [2.838, 2.211, 12.28], [8.667, 5.42, 8.378], [7.107, 3.44, 15.634], [9.779, 3.681, 11.808], [5.786, 3.922, 11.126], [5.131, 8.196, 6.111], [9.501, 1.686, 14.464], [7.151, 5.95, 8.258], [3.136, 3.356, 7.267], [5.893, 6.579, 11.072], [9.757, 3.975, 6.355], [8.113, 2.702, 16.667], [4.71, 3.02, 7.239], [3.884, 2.159, 11.092], [1.965, 4.184, 9.525], [0.182, 9.459, 6.318], [2.316, 7.725, 6.02], [6.136, 0.165, 7.987], [9.752, 8.157, 5.98], [8.655, 4.036, 7.544], [6.038, 0.501, 6.427], [2.058, 9.492, 11.123], [9.465, 2.635, 5.55], [2.118, 4.798, 11.019], [4.958, 1.707, 6.301], [1.26, 6.576, 5.601], [10.224, 6.617, 6.165], [3.528, 9.109, 10.688], [5.088, 5.368, 13.339], [5.302, 2.572, 10.371], [7.858, 4.602, 14.786], [5.891, 5.716, 7.269], [1.317, 1.88, 8.568], [0.708, 3.971, 7.072], [5.809, 10.419, 9.538], [5.118, 5.304, 11.74], [0.189, 0.71, 8.727], [9.818, 6.382, 7.737], [6.938, 8.308, 12.692], [0.458, 9.828, 7.893], [9.933, 0.17, 5.602], [6.227, 1.229, 10.441], [9.016, 1.282, 6.318], [2.117, 3.684, 12.283], [6.062, 6.858, 6.095], [10.426, 0.357, 10.249], [9.345, 1.273, 7.939], [4.539, 5.926, 8.16], [3.459, 7.691, 9.933], [2.402, 7.455, 7.63], [9.156, 6.126, 12.629], [9.585, 5.311, 5.427], [0.842, -0.047, 11.502], [3.595, 5.387, 11.162], [4.741, 8.423, 7.681], [4.559, 8.804, 11.9], [6.72, 8.683, 14.241], [5.104, 2.772, 8.783], [5.995, 8.151, 11.416], [5.697, 9.625, 5.604], [1.774, 3.389, 8.137], [0.849, 5.744, 11.261], [5.662, 4.224, 6.669], [6.195, 2.423, 14.798], [3.788, 7.325, 8.437], [6.497, 9.065, 10.156], [4.581, 4.076, 23.161], [8.081, 9.328, 23.179], [6.331, 1.411, 22.064], [8.081, 0.296, 21.787], [2.724, 9.748, 19.678], [7.172, 5.623, 18.347], [6.333, 8.034, 23.548], [4.582, 2.823, 21.576], [8.085, 8.077, 21.594], [9.735, 8.143, 14.885], [0.229, 3.772, 16.643], [6.329, 5.223, 23.594], [6.328, -0.023, 23.6], [2.51, 4.259, 19.022], [10.472, -0.206, 16.064], [9.108, 5.734, 18.552], [3.07, 6.097, 17.939], [9.118, 6.187, 14.618], [4.62, 7.003, 16.776], [4.581, 0.295, 21.779], [9.568, 10.137, 14.28], [0.991, 2.974, 19.446], [4.58, 9.33, 23.176], [1.081, 0.297, 21.78], [1.081, 4.077, 23.166], [10.093, 1.886, 16.454], [4.583, 8.075, 21.592], [10.039, 8.423, 16.923], [8.079, 4.075, 23.164], [10.438, 9.671, 18.811], [2.831, -0.02, 23.597], [4.796, 5.064, 18.526], [4.411, 9.687, 17.905], [2.786, 6.898, 19.836], [2.833, 6.666, 22.073], [9.828, 2.784, 23.539], [6.052, 4.358, 16.582], [9.054, 0.902, 18.027], [4.32, 3.249, 19.421], [1.293, 8.292, 19.582], [9.834, 8.036, 23.55], [6.167, 8.534, 17.303], [10.172, 1.302, 19.994], [6.576, 0.036, 16.946], [8.082, 5.551, 21.781], [9.83, 1.414, 22.068], [4.347, 2.044, 17.857], [9.832, 6.667, 22.074], [2.833, 5.224, 23.594], [10.417, 9.78, 12.58], [8.186, 8.375, 17.474], [10.035, 6.97, 19.805], [2.841, 1.789, 19.912], [2.832, 2.784, 23.532], [1.076, 2.824, 21.582], [9.832, -0.021, 23.601], [2.831, 1.413, 22.062], [8.081, 2.824, 21.579], [3.233, 0.792, 15.835], [9.831, 5.224, 23.594], [1.083, 5.548, 21.78], [7.112, 7.296, 15.07], [1.081, 8.074, 21.592], [2.967, 0.672, 18.021], [1.081, 9.33, 23.175], [6.332, 6.666, 22.072], [6.33, 2.782, 23.533], [4.817, 9.548, 19.901], [6.008, 0.763, 19.924], [6.043, 8.214, 19.238], [4.582, 5.549, 21.775], [2.831, 8.036, 23.546], [5.357, 0.686, 15.405], [5.32, 9.122, 14.916], [9.93, 4.115, 19.239], [0.925, 4.716, 15.952], [0.373, 5.004, 14.655], [0.171, 3.16, 13.515], [9.906, 0.422, 18.984], [6.161, 4.676, 18.125], [6.342, 3.424, 18.9], [5.459, 5.908, 15.23], [9.687, 6.307, 16.725], [1.428, 7.684, 17.672], [1.44, 2.126, 14.952], [7.64, 9.99, 14.425], [2.661, 1.579, 14.869], [3.462, 1.781, 13.72], [7.062, 1.549, 18.279], [1.173, 1.639, 17.85], [2.086, 5.276, 16.385], [1.5, 1.314, 12.101]]}, "run_times": ["melt and quench of 2 cells with the learned potential PET-MAD, 64 runs (164 atoms): 2,041 to 6,182 s each on 4 vCPUs (AMD EPYC, Intel Xeon).", "r²SCAN relaxation, 128 runs (164 atoms): 115 to 1,090 s each on 16 vCPUs (AMD EPYC, Intel Xeon).", "HSE06 single point, 4 runs (164 atoms): 442 to 849 s each on 16 vCPUs (AMD EPYC, Intel Xeon)."]}